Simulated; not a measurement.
{"material": "amorphous Ga₇₅Mg₂₅ oxide", "family": "amorphous oxide semiconductors", "design": {"base": "Ga", "second": "Mg", "second_percent": 25, "third": null, "third_percent": 0, "fourth": null, "fourth_percent": 0}, "nominal_atomic_percent": {"Ga": 31.58, "Mg": 10.53, "O": 57.89}, "method": "One cell of this glass, which learned potentials quenched from the melt and DFT then relaxed. One cell's values scatter about the glass's. Springs kept the hot anions from pairing. So fast a quench leaves more disorder than a real glass has, and the composition may really crystallise or unmix. VASP then calculated the cells in r²SCAN+rVV10 at one k-point, without spin. A cell counts as relaxed if no force is over 0.15 eV/Å. A learned potential proposes how the ions follow a strain or a field, and directions in which it slides are pinned. That can leave one cell's modulus a fifth too high. The moduli are Voigt's averages, an upper bound. Neighbours are counted within 1.32 times the cation's usual distance to its three nearest anions, and their means are over the cations. The mean bond length averages each kind of bond's median. The formation energy is from the elements' crystals and molecules, whose runs had their own cutoff and k-meshes, with no correction. The electrons' responses are plain r²SCAN's. The spectrum is of independent electrons on a finer mesh, with the empty bands raised by HSE06's shift. Tauc's line is fitted where α is 30,000 to 200,000 per cm, and no gap is given where it ends well below the cells' lowest transitions. The index is at 633 nm, from ε∞ in a finite field, with that spectrum's dispersion.", "check_against_measurements": {"summary": "Against measurements on dense films and bulk glasses of oxides and oxynitrides, this method's mean error, and its root-mean-square error in a change, were: density 1% low and 5% (45 cases); Young's modulus 18% low and 21% (29 cases); index 1% high and 3% (34 cases); dielectric constant κ 3% low and 37% (76 cases); Tauc gap 13% low and 23% (31 cases, and 1 with no value). Over amorphous materials of all sorts, they were 1% high and 2% for 50 bond lengths, and 1% high and 13% for 53 coordination numbers. No formation energy or thermal conductivity was compared.", "properties": {"density": {"bar": "met", "least_change_taken_as_resolved": "12%"}, "Young's modulus": {"bar": "missed, with an error in a change of 21% (23% among films), against a bar of 11% and 64% for predicting no change", "least_change_taken_as_resolved": "26%"}, "refractive index": {"bar": "missed, with an error in a change of 4.1% among films, against a bar of 3.5% and 19% for predicting no change", "least_change_taken_as_resolved": "7%"}, "dielectric constant κ": {"bar": "missed, with an error in a change of 37% (45% among films), against a bar of 15% and 90% for predicting no change", "least_change_taken_as_resolved": "57%"}, "mean bond length": {"bar": "missed, with an error in a change of 2.7% among films, against a bar of 2% and 22% for predicting no change", "least_change_taken_as_resolved": "4%"}, "mean coordination number": {"bar": "missed, with an error in a change of 13% (15% among films), against a bar of 10% and 69% for predicting no change", "least_change_taken_as_resolved": "17%"}}}, "atoms_in_the_cell": {"Ga": 32, "Mg": 11, "O": 59}, "density_g_per_cm3": 4.754, "youngs_modulus_gpa": 105.304, "mean_coordination": 4.419, "mean_bond_length_angstrom": 1.912, "formation_energy_ev_per_atom": -2.212, "static_dielectric_constant": 11.178, "refractive_index": 1.843, "bulk_modulus_gpa": 89.195, "shear_modulus_gpa": 40.401, "electronic_dielectric_constant": 3.303, "hse06_gap_between_levels_at_gamma_ev": 3.755, "failures": [], "structure_from_the_learned_potential": {"cubic_cell_side_angstrom": 10.661, "positions_angstrom": {"Ga": [[2.273, 5.142, 9.123], [3.211, 8.235, 9.402], [8.24, 6.184, 6.111], [6.721, 8.492, 8.726], [5.604, 6.631, 4.036], [0.196, 5.721, 7.198], [4.7, 9.748, 4.37], [2.855, 3.913, 6.262], [6.376, 5.986, 10.584], [7.855, 8.725, 4.269], [0.788, 1.548, 4.631], [6.597, 3.559, 2.914], [10.579, 2.707, 7.4], [1.288, 9.938, 0.394], [5.277, 8.612, 1.705], [6.938, 0.539, 2.668], [7.718, 4.258, 8.488], [3.088, 0.734, 6.531], [6.612, 2.701, 0.057], [0.634, 6.838, 1.825], [0.784, 10.431, 8.137], [3.114, 7.555, 6.067], [8.321, 8.054, 1.085], [1.377, 2.189, 10.365], [5.38, 10.652, 10.407], [0.889, 6.006, 4.494], [3.662, 5.864, 1.066], [9.012, 8.763, 7.05], [9.142, 2.277, 1.172], [6.335, 3.488, 5.896], [5.722, 0.78, 7.337], [1.169, 3.827, 2.283]], "Mg": [[2.658, 8.57, 2.858], [0.829, 9.059, 5.009], [9.557, 6.555, 9.603], [8.248, 1.399, 5.175], [3.81, 3.964, 3.773], [9.495, 4.107, 4.102], [3.766, 1.412, 1.84], [4.267, 3.064, 9.145], [5.008, 6.187, 7.498], [9.977, 10.397, 2.531], [8.812, 10.503, 9.875]], "O": [[9.375, 3.951, 7.925], [6.286, 10.382, 8.798], [7.178, 10.546, 4.399], [8.165, 8.599, 9.93], [0.666, 1.562, 8.71], [3.086, 8.835, 4.764], [4.117, 7.208, 2.3], [10.608, 5.282, 2.961], [1.188, 4.063, 7.164], [2.282, 0.826, 0.538], [8.67, 8.959, 2.615], [4.988, 1.736, 0.1], [1.648, 10.235, 6.57], [10.234, 10.557, 0.584], [1.676, 8.397, 1.218], [2.817, 2.976, 2.471], [9.897, 5.389, 5.546], [10.049, 1.739, 5.926], [1.002, 7.596, 3.553], [4.616, 6.548, 5.585], [7.502, 6.821, 4.58], [8.112, 1.599, 10.433], [9.266, 6.915, 7.544], [5.863, 6.944, 9.077], [1.936, 5.449, 1.531], [1.305, 7.011, 6.162], [4.108, 10.123, 2.626], [0.677, 6.002, 8.951], [2.285, 2.105, 5.627], [7.979, 5.409, 9.883], [1.715, 9.373, 9.317], [4.587, 3.417, 5.53], [7.651, 3.39, 4.484], [3.798, 7.935, 7.705], [8.677, 1.253, 2.657], [6.645, 7.27, 1.254], [6.252, 3.331, 9.026], [7.2, 8.524, 6.964], [5.9, 8.473, 3.671], [0.112, 3.026, 0.796], [4.715, 0.042, 5.913], [4.073, 1.432, 7.964], [0.783, 10.602, 3.776], [9.469, 8.912, 5.306], [9.669, 10.048, 8.139], [3.166, 6.521, 10.043], [6.973, 1.901, 6.643], [5.077, 4.808, 0.462], [4.427, 9.091, 10.579], [2.351, 4.883, 4.717], [2.534, 3.521, 9.946], [3.656, 4.719, 7.834], [6.917, 5.034, 6.878], [5.476, 4.936, 3.308], [0.14, 2.82, 3.521], [6.472, 10.118, 1.22], [9.821, 7.05, 0.778], [5.699, 1.944, 2.761], [7.645, 3.565, 1.401]]}}, "structure_relaxed_by_dft": {"cubic_cell_side_angstrom": 10.634, "positions_angstrom": {"Ga": [[2.271, 5.133, 9.105], [3.199, 8.204, 9.397], [8.205, 6.18, 6.089], [6.686, 8.461, 8.692], [5.557, 6.612, 3.991], [0.187, 5.71, 7.187], [4.711, 9.742, 4.364], [2.858, 3.907, 6.254], [6.376, 5.953, 10.565], [7.821, 8.693, 4.259], [0.792, 1.54, 4.61], [6.567, 3.554, 2.907], [10.558, 2.696, 7.373], [1.277, 9.902, 0.397], [5.26, 8.594, 1.693], [6.916, 0.533, 2.659], [7.703, 4.245, 8.462], [3.078, 0.727, 6.528], [6.574, 2.729, 0.071], [0.644, 6.82, 1.814], [0.765, 10.4, 8.116], [3.112, 7.546, 6.059], [8.298, 8.036, 1.085], [1.386, 2.177, 10.343], [5.372, 0.004, 10.372], [0.876, 5.998, 4.487], [3.677, 5.808, 1.082], [8.976, 8.746, 7.03], [9.116, 2.279, 1.176], [6.325, 3.491, 5.888], [5.718, 0.802, 7.327], [1.161, 3.817, 2.278]], "Mg": [[2.659, 8.558, 2.856], [0.832, 9.033, 4.997], [9.531, 6.566, 9.572], [8.228, 1.406, 5.145], [3.787, 3.915, 3.773], [9.451, 4.123, 4.067], [3.76, 1.397, 1.834], [4.258, 3.066, 9.132], [5.011, 6.168, 7.47], [9.947, 10.38, 2.53], [8.755, 10.48, 9.857]], "O": [[9.364, 3.959, 7.889], [6.289, 10.356, 8.769], [7.136, 10.523, 4.404], [8.142, 8.562, 9.893], [0.667, 1.558, 8.69], [3.088, 8.83, 4.753], [4.115, 7.172, 2.317], [10.564, 5.285, 2.941], [1.196, 4.056, 7.163], [2.288, 0.808, 0.541], [8.644, 8.952, 2.611], [4.958, 1.743, 0.104], [1.632, 10.2, 6.546], [10.19, 10.528, 0.583], [1.712, 8.355, 1.197], [2.802, 2.95, 2.463], [9.868, 5.378, 5.523], [10.023, 1.712, 5.91], [1.009, 7.592, 3.542], [4.602, 6.523, 5.567], [7.479, 6.777, 4.534], [8.07, 1.602, 10.415], [9.233, 6.902, 7.528], [5.849, 6.902, 9.059], [1.939, 5.421, 1.526], [1.298, 7.007, 6.157], [4.104, 10.098, 2.608], [0.682, 6.02, 8.941], [2.282, 2.1, 5.608], [7.984, 5.385, 9.867], [1.695, 9.333, 9.288], [4.577, 3.388, 5.515], [7.63, 3.395, 4.473], [3.808, 7.926, 7.696], [8.651, 1.256, 2.672], [6.627, 7.235, 1.269], [6.233, 3.311, 8.984], [7.159, 8.471, 6.915], [5.89, 8.458, 3.654], [0.115, 3.022, 0.788], [4.715, 0.061, 5.908], [4.056, 1.434, 7.968], [0.801, 10.563, 3.745], [9.447, 8.884, 5.284], [9.614, 10.036, 8.125], [3.192, 6.487, 10.035], [6.984, 1.91, 6.631], [5.093, 4.739, 0.46], [4.427, 9.064, 10.552], [2.336, 4.863, 4.697], [2.536, 3.518, 9.935], [3.662, 4.712, 7.818], [6.888, 5.037, 6.867], [5.42, 4.91, 3.279], [0.118, 2.817, 3.511], [6.476, 10.088, 1.2], [9.803, 7.045, 0.772], [5.671, 1.937, 2.751], [7.637, 3.581, 1.41]]}}, "run_times": ["melt and quench on the learned potential PET-MAD-S 1.6 (with VASP's single points, to correct its pressure), 6 runs (100 to 102 atoms): 1,532 to 4,631 s each on 16 vCPUs (AMD EPYC, Intel Xeon).", "r²SCAN+rVV10 relaxation in VASP, 6 runs (100 to 102 atoms): 476 to 1,384 s each on 16 vCPUs (AMD EPYC, Intel Xeon).", "r²SCAN response to a field in VASP, 4 runs (100 to 102 atoms): 1,051 to 2,245 s each on 16 vCPUs (AMD EPYC, Intel Xeon).", "r²SCAN+rVV10 force constants in VASP, 4 runs (100 to 102 atoms): 1,199 to 1,836 s each on 16 vCPUs (AMD EPYC, Intel Xeon).", "r²SCAN+rVV10 elastic constants in VASP, 6 runs (100 to 102 atoms): 1,462 to 4,008 s each on 16 vCPUs (AMD EPYC, Intel Xeon).", "HSE06 levels in VASP, 4 runs (100 to 102 atoms): 280 to 324 s each on 16 vCPUs (AMD EPYC, Intel Xeon).", "r²SCAN optical spectrum in VASP, 4 runs (100 to 102 atoms): 1,299 to 2,765 s each on 16 vCPUs (AMD EPYC, Intel Xeon)."]}